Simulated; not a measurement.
{"formula": "CoO", "space_group": "Fm-3m", "property": "relaxed structure and ground state", "method": {"name": "r²SCAN", "program": "dft", "in_general": "The crystal is relaxed with density functional theory in a plane-wave PAW code, using r²SCAN, a meta-GGA functional, with spin. DFT starts from a learned potential's guess (PET-MAD or PET-OMat) where that lies near the starting structure, and from the starting structure too where the guess goes far. A few collinear magnetic orders are tried wherever a moment survives, and the relaxation keeps the starting symmetry unless such an order lowers it. All this is at 0 K, for perfectly ordered crystals, without zero-point energy, spin–orbit coupling, a Hubbard U or long-range dispersion forces."}, "caution": "Some of these results are doubtful; see the notes after them.", "values": {"volume_Å3_per_atom": 9.46, "density_g_per_cm3": 6.58, "formation_energy_eV_per_atom": -1.073, "cohesive_energy_eV_per_atom": 4.86, "band_gap_eV": 0.86, "least_direct_gap_eV": 1.41, "magnetic_order": "antiferromagnetic", "net_spin_moment_μB_per_formula_unit": 0.0, "largest_atomic_spin_moment_μB": 2.51}, "structure": {"cell": {"a": 4.23}, "sites": [["Co", "4a", 0, 0, 0], ["O", "4b", 0.5, 0.5, 0.5]], "relaxed_in": "r²SCAN", "starting_structure": "a measured one from the Crystallography Open Database", "before_relaxation": {"space_group": "Fm-3m", "cell": {"a": 4.263}, "sites": [["Co", "4a", 0, 0, 0], ["O", "4b", 0.5, 0.5, 0.5]]}}, "measured": ["Measured at an unlisted temperature: a = 4.263 Å (Sasaki et al., Proceedings of the Japan Academy Series B, 1979; COD 1533087). The relaxed volume is 2.3% smaller."], "notes_on_the_results": {"notes": ["Relaxed CoO: space group Fm-3m, 2 atoms in the primitive cell, 9.46 Å³ per atom, 6.58 g/cm³", "Neighbours: Co has 6 O at 2.11 Å [CoO₆ octahedron]. O has 6 Co at 2.11 Å. The shortest Co–Co distance is 2.99 Å.", "Formation energy: −1.073 eV per atom, from ferromagnetic fcc Co (space group Fm-3m, lower in r²SCAN than its usual form) and O₂ molecules.", "Cohesive energy: 4.86 eV per atom, from free atoms. The elements' own are Co 4.73, O 2.84. The calculated values leave out spin–orbit coupling, which lowers the cohesive energy of this crystal by 0.05 eV per atom, to 4.81. That estimate has only the changes in the elements' own cohesive energies.", "Magnetism: antiferromagnetic, with no net moment. Spins are opposed in half of the Co–Co pairs at 2.99 Å and in all at 4.23 Å. The spins form alternating (111) layers, 2.4 Å apart. The pairs that O bridges at over 140° are Co–O–Co at 4.23 Å (180°), all opposed. The moments within atomic spheres, whose radii are about 0.4 of each atom's shortest bond and so grow with it, are Co ±2.51 μB.", "This is the lowest state found from 15 collinear starts. On the structure to which parallel spins first relaxed, rougher runs with fewer k-points give the states these energies in meV per Co, by the share of Co–Co pairs that are opposed: this order (half at 2.98 Å and all at 4.21 Å), −349; 1/4 at 2.98 Å and half at 4.21 Å, −300; 2/3 at 2.98 Å and none at 4.21 Å, −52; 2/3 at 2.98 Å and 1/3 at 4.21 Å, −17.1; parallel, 0. With each relaxed and with the full k-points, this state lies 241 meV per Co below parallel spins. The list leaves out further states, from +18.2 up. In the list, the states at −52, −17.1 and 0 are metals.", "The starting symmetry leaves electrons in a partly filled degenerate level, which this order's lower symmetry splits. Parallel spins weren't found with it split alike, so the difference between the two isn't a coupling of spins alone, and isn't counted as one.", "This order strains the crystal by up to 0.3%, which is averaged out in the structure above.", "Band gap (r²SCAN): 0.86 eV, indirect. The least direct gap is 1.41 eV. That is in the zone of the magnetic cell, which is twice as large as the crystal's primitive cell and folds its bands."]}, "run_times": {"this_calculation": ["r²SCAN single point, 21 runs: from 1 s (2 atoms, 432 k-points, spin-polarised) to 97 s (4 atoms, 1,323 k-points, spin-polarised) on 4 vCPUs (Intel Xeon), summing to 3.8 min.", "r²SCAN relaxation, 3 runs (2 atoms, spin-polarised): from 12 s (17×17×17 k-mesh, 5 steps) to 3.4 min (17×17×17 k-mesh, 10 steps) on 4 vCPUs (Intel Xeon), summing to 4.0 min.", "r²SCAN relaxation, 2 runs (spin-polarised): 10 s (4 atoms, 500 k-points, 5 steps) and 88 s (2 atoms, 23×23×23 k-mesh, 4 steps) on 16 vCPUs (Intel Xeon).", "r²SCAN relaxation, with its SCF unconverged (4 atoms, 500 k-points, spin-polarised): 17 s on 4 vCPUs (Intel Xeon).", "r²SCAN single point with band energies, 3 runs (4 atoms, 1,323 k-points, spin-polarised): from 79 s (bands at 7 k-points) to 2.4 min (bands at 302 k-points) on 4 vCPUs (Intel Xeon), summing to 5.5 min.", "Together these used 80 vCPU-minutes."]}}